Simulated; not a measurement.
{"formula": "Be4Te3Se", "space_group": "P-4m2", "property": "phonon spectrum", "method": {"name": "harmonic phonons by finite displacements in r²SCAN", "program": "The DFT code for the forces and phonopy 4.13 for the interpolation, with our own scripts for the force constants and sums", "known_error": "In our tests of r²SCAN on insulators without moments, the highest optical frequency at Γ, without any longitudinal shift, was typically 1.3% from the measured one (91 crystals) and the entropy at 298 K 1.2% (62), with nine in ten within about 6 and 4%, but one soft polar mode was 30% too low."}, "notes": ["The force constants are from frozen waves at 8 distinct wavevectors, on a superlattice that is at least 11 Å across.", "The LO–TO splitting is from Born charges and ε∞ found by perturbation theory with r²SCAN.", "The sums over the modes are given whether or not the crystal survives to each temperature, and leave out anharmonicity and thermal expansion.", "An instability between the calculated wavevectors could be missed, as could a weak one to a uniform strain.", "The Debye temperature is that of a Debye spectrum with the same mean frequency, and can lie far from the usual one, which rests on the sound waves.", "The dispersion's lines are in the reciprocal axes of the conventional cell, and run from Γ up to the wave that doubles the primitive cell. A point with * is interpolated, which is least sure for the lowest branches, and can make a real mode imaginary. At ζ = 0 the longitudinal modes have their shift for that direction.", "The values leave out spin–orbit coupling.", "The remaining notes are on the crystal's structure and ground state.", "The gap in r²SCAN is typically 20 to 30% too narrow, by our tests.", "With spin–orbit coupling a gap in r²SCAN is usually too narrow, so it needn't be nearer the real one than the gap without."], "values": {"has_imaginary_modes": false, "highest_frequency_cm-1": 566, "optical_frequencies_at_gamma_cm-1": [80, 80, 86, 86, 118, 118, 120, 130, 177, 370, 370, 435, 435, 450, 450, 463, 470, 470, 527, 532, 552], "frequencies_at_zone_boundary_cm-1": {"Z": [47, 47, 49, 49, 65, 72, 96, 96, 117, 117, 154, 171, 370, 370, 434, 434, 455, 455, 466, 466, 517, 518, 541, 548], "X": [74, 74, 75, 80, 84, 107, 117, 130, 143, 149, 174, 182, 380, 412, 438, 453, 454, 459, 464, 467, 482, 493, 510, 523], "R": [75, 77, 80, 93, 93, 97, 106, 108, 156, 156, 171, 180, 380, 412, 438, 453, 456, 460, 464, 466, 487, 501, 503, 514], "M": [104, 107, 108, 108, 121, 136, 136, 148, 153, 153, 181, 181, 363, 399, 399, 435, 435, 435, 450, 460, 469, 494, 539, 566], "A": [110, 112, 113, 114, 114, 127, 127, 146, 158, 158, 180, 180, 363, 399, 399, 433, 435, 435, 442, 449, 496, 518, 530, 541]}, "dispersion_cm-1": {"(ζ, 0, 0)": {"ζ = 0": [0, 0, 0, 80, 80, 85, 85, 118, 118, 120, 130, 177, 370, 379, 435, 435, 450, 450, 463, 470, 512, 527, 532, 552], "ζ = 1/8*": [28, 35, 52, 80, 85, 87, 90, 118, 119, 132, 135, 174, 372, 386, 436, 441, 451, 454, 461, 470, 510, 517, 521, 539], "ζ = 1/4*": [51, 68, 79, 84, 86, 90, 97, 116, 135, 146, 156, 167, 375, 398, 440, 448, 451, 456, 466, 469, 500, 502, 511, 514], "ζ = 3/8*": [68, 76, 79, 82, 82, 100, 111, 127, 142, 149, 170, 175, 379, 407, 442, 447, 457, 459, 464, 467, 489, 495, 506, 518], "ζ = 1/2": [74, 74, 75, 80, 84, 107, 117, 130, 143, 149, 174, 182, 380, 412, 438, 453, 454, 459, 464, 467, 482, 493, 510, 523]}, "(ζ, ζ, 0)": {"ζ = 0": [0, 0, 0, 80, 80, 85, 85, 118, 118, 120, 130, 177, 370, 379, 435, 435, 450, 450, 463, 470, 512, 527, 532, 552], "ζ = 1/8*": [47, 47, 68, 81, 83, 95, 100, 118, 128, 136, 136, 171, 371, 393, 437, 445, 451, 455, 461, 464, 506, 510, 518, 526], "ζ = 1/4": [81, 84, 86, 91, 118, 121, 125, 129, 140, 150, 154, 162, 369, 412, 427, 439, 450, 454, 461, 462, 475, 486, 496, 533], "ζ = 3/8*": [100, 103, 106, 109, 118, 126, 132, 145, 150, 157, 171, 173, 364, 403, 405, 436, 438, 440, 449, 462, 471, 496, 520, 552], "ζ = 1/2": [104, 107, 108, 108, 121, 136, 136, 148, 153, 153, 181, 181, 363, 399, 399, 435, 435, 435, 450, 460, 469, 494, 539, 566]}, "(0, 0, ζ)": {"ζ = 0": [0, 0, 0, 80, 80, 85, 85, 118, 118, 120, 130, 177, 370, 370, 435, 435, 450, 450, 470, 470, 513, 527, 532, 552], "ζ = 1/8*": [13, 13, 18, 75, 75, 89, 89, 112, 118, 118, 137, 176, 370, 370, 435, 435, 450, 450, 470, 470, 513, 525, 534, 551], "ζ = 1/4*": [25, 25, 35, 68, 68, 93, 93, 99, 117, 117, 145, 175, 370, 370, 435, 435, 452, 452, 469, 469, 514, 523, 537, 550], "ζ = 3/8*": [37, 37, 52, 58, 58, 85, 95, 95, 117, 117, 151, 172, 370, 370, 434, 434, 454, 454, 467, 467, 515, 520, 540, 549], "ζ = 1/2": [47, 47, 49, 49, 65, 72, 96, 96, 117, 117, 154, 171, 370, 370, 434, 434, 455, 455, 466, 466, 517, 518, 541, 548]}}, "density_of_states": {"bin_width_cm-1": 40, "percent_of_modes": [0, 6, 21, 15, 7, 0, 0, 0, 0, 5, 9, 21, 12, 3, 0]}, "mean_frequency_cm-1": 288, "mean_frequency_by_element_cm-1": {"Be": 444, "Te": 124, "Se": 154}, "debye_temperature_of_the_mean_frequency_K": 552, "widest_gap_cm-1": 181, "branch_groups": [{"branches": 12, "range_cm-1": [0, 182], "kinetic_energy_percent": {"Te": 72, "Se": 24}}, {"branches": 12, "range_cm-1": [363, 566], "kinetic_energy_percent": {"Be": 96}}], "zero_point_energy_meV_per_atom": 53.5, "vibrational_free_energy_meV_per_atom": {"50 K": 53, "100 K": 50, "200 K": 37, "298 K": 15, "600 K": -91, "1000 K": -288}, "vibrational_entropy_J_per_K_mol_atoms": {"50 K": 2.6, "100 K": 8.2, "200 K": 17.7, "298 K": 25.3, "600 K": 40.9, "1000 K": 53.2}, "isochoric_heat_capacity_J_per_K_mol_atoms": {"50 K": 5.5, "100 K": 10.6, "200 K": 17.2, "298 K": 20.5, "600 K": 23.7, "1000 K": 24.5}, "isochoric_specific_heat_at_298_K_J_per_g_K": 0.33, "mean_on_site_force_constant_N_per_m": {"Be": 108, "Te": 155, "Se": 132}, "rms_displacement_along_one_axis_at_298_K_Å": {"Be": 0.097, "Te": 0.08, "Se": 0.08}, "rms_displacement_along_one_axis_at_0_K_Å": {"Be": 0.069, "Te": 0.036, "Se": 0.04}, "rms_displacement_by_axis_at_298_K_Å": {"Be": {"c": 0.097, "perpendicular to c": 0.098}, "Te": {"c": 0.08, "perpendicular to c": 0.079}, "Se": {"c": 0.08, "perpendicular to c": 0.08}}}, "structure": {"cell": {"a": 3.92, "c": 11.049}, "sites": [["Be", "2g", 0, 0.5, 0.13], ["Be", "2g", 0, 0.5, 0.6103], ["Te", "1a", 0, 0, 0], ["Te", "2f", 0.5, 0.5, 0.2595], ["Se", "1d", 0, 0, 0.5]], "relaxed_in": "r²SCAN", "starting_structure": "a calculated one, made by putting other elements into a structure from the Materials Project or the Crystallography Open Database and relaxing it with the learned potential PET-OMat"}, "ground_state": {"method": "r²SCAN", "program": "dft", "energy_above_hull_meV_per_atom": 28, "magnetic_order": "none"}, "notes_on_the_results": {"notes": ["The optical frequencies at Γ are without the shift of the longitudinal modes, which takes none above the highest.", "The zone's boundary is listed only where a wave doubles the cell. The softest mode there has 93% of its kinetic energy on Te, and moves the atoms mostly perpendicular to c. Te moves furthest."]}, "run_times": {"this_property": ["r²SCAN single point, 11 runs (8 atoms, 128 k-points): 15 to 41 s each on 4 vCPUs (AMD EPYC), summing to 5.5 min.", "r²SCAN single point, 40 runs: from 14 s (16 atoms, 64 k-points) to 38 s (32 atoms, 32 k-points) on 16 vCPUs, summing to 14 min.", "r²SCAN DFPT permittivity and Born charges with their ground state (8 atoms, 100 k-points, further k-points of its own for the field's response): 52 s on 4 vCPUs (AMD EPYC).", "phonopy, phonon spectrum and thermal properties from given force constants (8 atoms): 2 s on 4 vCPUs (Intel Xeon).", "phonopy, phonon density of states from given force constants (8 atoms): 1 s on 4 vCPUs (Intel Xeon).", "phonopy, phonon dispersion from given force constants (8 atoms): 1 s on 4 vCPUs (Intel Xeon).", "Together these used 4.2 vCPU-hours."]}}